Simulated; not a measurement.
{"formula": "Sc2Co3Pt", "space_group": "R-3m", "property": "magnetic moments under pressure", "method": {"name": "r²SCAN, from cells of slightly less and more volume with the shape and atoms relaxed, at 0 K", "program": "dft", "known_error": "In our tests of r²SCAN on three strongly magnetic metals, the net moment's fall with pressure was within 12% of the measured one in two of them, but three times too small in YFe₂, and in 29 crystals whose d ln m/d ln V was 1 or more, another meta-GGA found no magnetic order in half, and typically differed by a factor of two in the rest."}, "notes": ["The values leave out spin–orbit coupling.", "The remaining notes are on the crystal's structure and ground state.", "r²SCAN puts the magnetic metals Cr, Fe and Co too low in energy beside many of their compounds, so one that has been made can seem unstable, most of all where that element is among its competing phases.", "r²SCAN can give a metal moments that are too large, or that the real one lacks, and can choose the wrong order."], "structure": {"cell": {"a": 4.805, "c": 13.248}, "sites": [["Sc", "6c", 0, 0, 0.3855], ["Co", "9d", 0.5, 0, 0.5], ["Pt", "3a", 0, 0, 0]], "relaxed_in": "r²SCAN", "starting_structure": "a calculated one from the Alexandria database"}, "values": {"log_moment_slope_with_log_volume": 1.04, "hydrostatic_bulk_modulus_GPa": 149}, "ground_state": {"method": "r²SCAN", "program": "dft", "energy_above_hull_meV_per_atom": 8, "magnetic_order": "ferromagnetic"}, "notes_on_the_results": {"notes": ["With 2% less and more volume (steps of 0.02 in ln V), and the shape and atoms relaxed, in the same magnetic order, the pressure changes by +3.12 and −2.85 GPa, which is a bulk modulus of 149 GPa. Each 1% of volume changes a by 0.29% and c by 0.43%.", "The integral of the spin density's size, which is 1.11 μB per atom, changes by −2.11% when squeezed and by +2.04% when stretched, so d ln m/d ln V is 1.04. The net moment changes by −0.041 and +0.037 μB per formula unit."]}, "run_times": {"this_property": ["r²SCAN relaxation in a fixed cell, 5 runs (6 atoms, 10×10×10 k-mesh, spin-polarised): from 12 s (2 steps) to 18 s (3 steps) on 16 vCPUs (AMD EPYC), summing to 71 s."]}}